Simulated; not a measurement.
{"formula": "TmAu3", "space_group": "Pmmn", "property": "surface energy and work function", "of": {"face": "(1 0 0)", "termination": "TmAu3, with TmAu3 at 2.48 Å beneath it as cut"}, "method": {"name": "r²SCAN on a slab", "program": "our DFT code", "known_error": "In our r²SCAN tests, work functions were 0.2 eV too low on average and up to 0.7 (37 faces of 16 crystals), and five elements' mean surface energies within 21% of measurement; compounds' are untested."}, "notes": ["The surface stress is rough: in our test on one face of a metal, it went from 0.8 to 1.9 N/m with the mesh and the thickness.", "The cut breaks 19.4 Au–Au (2.98 to 3.06 Å) and 19.4 Tm–Au (2.97 to 3.04 Å) bonds per nm², for the two new faces together.", "The slab is bare and stoichiometric. A learned potential (PET-OMat) chose its cut and starting positions, from which r²SCAN relaxed it. A reconstruction may have been missed, and no other thickness was tried.", "The values leave out spin–orbit coupling.", "The remaining notes are on the crystal's structure and ground state.", "Tm is calculated as trivalent, with its 4f electrons held in the core, so their moment and levels are left out. Its PAW file is pslibrary's, regenerated with an added f projector that was set by agreement with VASP.", "The ground state's values with spin–orbit coupling are our DFT code's without it, plus the changes that VASP finds in r²SCAN, since our DFT code can't add it with our PAW files that hold 4f electrons in the core."], "caution": "The crystal's structure or ground state is in some doubt; see the notes after the results.", "values": {"surface_energy_J_per_m2": 1.09, "work_function_eV": 4.19, "tensile_surface_stress_averaged_over_directions_N_per_m": 1.8, "outer_atoms_move_out_from_slab_middle_A": {"Tm": -0.13, "Au": 0.04}}, "structure": {"origin_choice": 2, "cell": {"a": 4.966, "b": 6.07, "c": 5.083}, "sites": [["Tm", "2a", 0.25, 0.25, 0.1557], ["Au", "2b", 0.25, 0.75, 0.1633], ["Au", "4e", 0.25, 0.5054, 0.6614]], "relaxed_in": "r²SCAN", "starting_structure": "a calculated one from the Materials Project", "slab": {"atoms": 24, "thickness_A": 14.9, "surface_cell": {"a": 5.08, "b": 6.07, "gamma": 90.0}}}, "ground_state": {"method": "r²SCAN", "program": "our DFT code", "energy_above_hull_meV_per_atom": 0, "magnetic_order_without_4f_moments": "none"}, "notes_on_the_results": {"notes": ["The remaining notes are on the crystal's structure and ground state.", "Learned potentials relaxed some other structures of this formula and put them higher, and DFT didn't calculate them, so one may still be lower."]}, "run_times": {"this_property": ["The learned potential PET-OMat, first guess at the structure, which DFT may not use (8 atoms): 9 s on 4 vCPUs (AMD EPYC).", "The learned potential PET-OMat, screening and relaxations of candidate slabs, 3 runs (at most 112 atoms): from 38 s (1 face) to 3.0 min (13 faces) on 16 vCPUs (AMD EPYC), summing to 4.5 min.", "Our DFT code, r²SCAN relaxation in a fixed cell, 4 runs (cell with vacuum, 5 steps): from 37 s (24 atoms, 48 k-points) to 2.0 min (48 atoms, 32 k-points) on 16 vCPUs (AMD EPYC), summing to 4.4 min.", "Our DFT code, r²SCAN single point, 8 runs: from 14 s (8 atoms, 11×11×11 k-mesh) to 1.7 min (48 atoms, 66 k-points, cell with vacuum) on 16 vCPUs (AMD EPYC), summing to 5.1 min.", "Together these used 3.7 vCPU-hours.", "These runs were for 4 cuts of its faces together."]}}